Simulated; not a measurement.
{"formula": "Ba8As5F", "space_group": "I-4", "property": "piezoelectric response", "method": {"name": "r²SCAN+rVV10, from the Berry phases and stresses of strained cells, the Born charges and the vibrations at Γ, at 0 K, with the response to a field in r²SCAN", "program": "dft", "known_error": "In our tests of r²SCAN on three crystals like wurtzite, d₃₃ was 2 to 20% from the measured one, and a soft crystal's coefficients, or those whose electrons' and atoms' parts largely cancel, can be much further off."}, "notes": ["The remaining notes are on the crystal's structure and ground state.", "The gap in r²SCAN+rVV10 is typically 20 to 30% too narrow, by our tests."], "structure": {"cell": {"a": 9.773, "c": 9.941}, "sites": [["Ba", "8g", 0.0672, 0.1889, 0.3039], ["Ba", "8g", 0.0714, 0.3142, 0.9306], ["As", "2a", 0, 0, 0], ["As", "8g", 0.1263, 0.2475, 0.621], ["F", "2c", 0, 0.5, 0.25]], "relaxed_in": "r²SCAN+rVV10", "starting_structure": "a calculated one from the Alexandria database"}, "values": {"largest_longitudinal_e_C_per_m2": null, "largest_longitudinal_d_pC_per_N": null, "largest_shear_d_pC_per_N": null, "size_of_hydrostatic_d_pC_per_N": null, "largest_longitudinal_g_mV_m_per_N": null, "largest_thickness_coupling_k2_percent": null, "largest_shear_thickness_coupling_k2_percent": null, "largest_clamped_film_e31f_C_per_m2": null, "largest_harvesting_figure_GPa": null, "e_C_per_m2": null, "d_pC_per_N": null}, "ground_state": {"method": "r²SCAN+rVV10", "program": "dft", "energy_above_hull_meV_per_atom": 36, "magnetic_order": "none"}, "notes_on_the_results": {"notes": ["No reliable coefficients were found. A vibration at Γ is imaginary, at 76i cm⁻¹, so in r²SCAN+rVV10 the crystal would distort, unless zero-point motion or heat holds it. The response to a strain is given only at a minimum. That vibration's kinetic energy is 62% F and 35% Ba."]}, "run_times": {"this_property": ["r²SCAN+rVV10 finite-difference Γ-point phonons with their ground state (14 atoms, 4×4×4 k-mesh): 5.5 min on 16 vCPUs (Intel Xeon).", "r²SCAN DFPT permittivity and Born charges with their ground state (14 atoms, 4×4×4 k-mesh, further k-points of its own for the field's response): 68 s on 16 vCPUs (Intel Xeon).", "Together these used 1.8 vCPU-hours."]}}